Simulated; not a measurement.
{"formula": "La3Pd8Au", "space_group": "R3m", "property": "Bader charges", "method": {"name": "r²SCAN, with Bader's analysis of the density", "program": "our DFT code", "known_error": "In our tests on over 100 crystals, our DFT code's and VASP's mean charges of an element differed by 0.01 e in the median, and by about 0.3 e at most, in perchlorates, where our DFT code's match a calculation with all the electrons."}, "notes": ["Sites are numbered by element in the order of the structure's list, and are given only where an element's atoms differ by 0.05 e or more.", "A Bader charge is not an oxidation state: in a salt it's usually smaller, and in an alloy it also counts how the atoms share the space.", "Our own script averages the atoms' charges, and gives any maximum of the density on a bond between two like atoms of a non-metal or metalloid to those atoms.", "Electrons between the atoms, as in an electride, count as an atom's unless the density has a maximum there.", "The values leave out spin–orbit coupling."], "structure": {"cell": {"a": 5.453, "c": 27.008}, "sites": [["La", "3a", 0, 0, 0], ["La", "3a", 0, 0, 0.1316], ["La", "3a", 0, 0, 0.5244], ["Pd", "3a", 0, 0, 0.3222], ["Pd", "3a", 0, 0, 0.8224], ["Pd", "9b", 0.1667, 0.8333, 0.406], ["Pd", "9b", 0.1684, 0.8316, 0.9051], ["Au", "3a", 0, 0, 0.6431]], "relaxed_in": "r²SCAN", "starting_structure": "a calculated one from the Alexandria database"}, "values": {"mean_charges_e": {"La": 1.54, "Pd": -0.5, "Au": -0.58}, "charges_of_unlike_sites_e": {"La1": 1.6, "La2": 1.5, "La3": 1.5, "Pd1": -0.37, "Pd2": -0.61, "Pd3": -0.52, "Pd4": -0.5}, "mean_basin_volumes_Å3": {"La": 20.3, "Pd": 18.5, "Au": 23.0}}, "ground_state": {"method": "r²SCAN", "program": "our DFT code", "energy_above_hull_meV_per_atom": 28, "magnetic_order": "none"}, "run_times": {"this_property": ["Our DFT code, r²SCAN single point with Bader charges (12 atoms, 500 k-points): 2.0 min on 4 vCPUs (Intel Xeon)."]}}